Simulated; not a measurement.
{"formula": "Y4BiN3", "space_group": "P6_3/mmc", "property": "relaxed structure and formation energy", "method": {"name": "r²SCAN", "program": "dft", "known_error": "On compounds other than oxides and halides in our tests, it missed measured formation enthalpies by 0.06 eV per atom and volumes by 1.6% on average. Its competing phases and elements may have used any of our builds. Put on one zero, their energies agreed within 0.13 meV per atom in nine of ten, but about one magnetic run in fifty ended in another state."}, "notes": ["A learned potential took the relaxation's first steps, and DFT finished it. No distortion of lower symmetry was looked for, except any that an order of spins or orbitals brings, so the crystal may be unstable against one.", "The values with spin–orbit coupling rest on a further run, with no atom moved. All the others leave it out.", "The hull is built from a list of measured and predicted phases of these elements, in the same method. Most of those were relaxed by a learned potential and then loosely by DFT, which in a few left the potential's cell as it was.", "In our tests the cohesive energies of 22 transition metals missed by 0.4 eV per atom on average, and a compound carries its elements' errors in proportion.", "Without spin–orbit coupling, which lowers free atoms of Tl, Pb, Bi and Po, the cohesive energy is too high.", "The states at the Fermi level are averaged over about 0.1 eV.", "A label such as Y1 counts that element's sites, in the structure's order.", "The formation energy is relative to hcp Y (ferromagnetic in r²SCAN, unlike the real metal; the moments lower that metal by about 40 meV per Y atom), rhombohedral Bi and N₂ molecules.", "Our list of phases has no other structure of this formula, so none was compared."], "structure": {"cell": {"a": 3.542, "c": 26.281}, "sites": [["Y", "4e", 0, 0, 0.1545], ["Y", "4f", "1/3", "2/3", 0.0513], ["Bi", "2c", "1/3", "2/3", 0.25], ["N", "2a", 0, 0, 0], ["N", "4f", "1/3", "2/3", 0.6094]], "relaxed_in": "r²SCAN", "before_relaxation": {"source": "a calculated one from the Open Quantum Materials Database", "space_group": "P6_3/mmc", "cell": {"a": 3.532, "c": 26.499}, "sites": [["Y", "4e", 0, 0, 0.1538], ["Y", "4f", "1/3", "2/3", 0.0511], ["Bi", "2c", "1/3", "2/3", 0.25], ["N", "2a", 0, 0, 0], ["N", "4f", "1/3", "2/3", 0.6092]]}}, "values": {"formation_energy_eV_per_atom": -1.616, "energy_above_hull_meV_per_atom": 136, "cohesive_energy_eV_per_atom": 5.76, "band_gap_eV": 0.0, "states_at_fermi_level_per_eV_per_atom": 0.28, "unenhanced_sommerfeld_coefficient_mJ_per_K2_per_mol_of_atoms": 0.65, "density_g_per_cm3": 7.06, "volume_Å3_per_atom": 17.84, "magnetic_order": "none", "formation_energy_with_spin_orbit_eV_per_atom": -1.608, "band_gap_with_spin_orbit_eV": 0.0, "states_at_fermi_level_with_spin_orbit_per_eV_per_atom": 0.28, "dimensions_of_bonding": 3, "is_polar": false, "nearest_neighbours_Å": {"Y–N": 2.36, "Y–Bi": 3.24}, "neighbours": {"Y1": "3 N at 2.36 Å, 3 Bi at 3.24 Å and 9 Y (3 at 3.40 and 6 at 3.54 Å)", "Y2": "6 N (3 at 2.45 and 3 at 2.55 Å) and 12 Y (3 at 3.39, 3 at 3.40 and 6 at 3.54 Å) [YN₆ octahedron]", "Bi": "6 Y at 3.24 Å and 6 Bi at 3.54 Å [anticuboctahedron]", "N1": "6 Y at 2.45 Å", "N2": "6 Y (3 at 2.36 and 3 at 2.55 Å)"}, "lowest_mixture_of_other_formulas": [{"formula": "YN", "space_group": "Fm-3m", "share_of_atoms": 0.75, "formation_energy_eV_per_atom": -1.959, "structure_is_from": "the Materials Project"}, {"formula": "YBi", "space_group": "Fm-3m", "share_of_atoms": 0.25, "formation_energy_eV_per_atom": -1.128, "structure_is_from": "the Materials Project"}], "energy_above_that_mixture_meV_per_atom": 136}, "notes_on_the_results": {"notes": ["Through its 3 N, Y1 shares edges with 3 Y, and corners with 9 Y (Y–N–Y 97 to 173°). Through its 6 N, Y2 shares edges with 12 Y, and corners with 6 Y (Y–N–Y 173 to 180°). That count leaves out Bi.", "No lower state came from starting with parallel spins."]}, "run_times": {"relaxation_and_ground_state": ["The learned potential PET-MAD, first guess at the structure, which DFT may not use (16 atoms): 14 s on 4 vCPUs (Intel Xeon).", "r²SCAN single point, 5 runs (16 atoms): from 11 s (200 k-points, light settings) to 24 s (200 k-points, spin-polarised, light settings) on 4 vCPUs (AMD EPYC), summing to 94 s.", "r²SCAN relaxation (16 atoms, 242 k-points, 5 steps): 12 s on 16 vCPUs (AMD EPYC).", "r²SCAN single point with band energies (16 atoms, 242 k-points, bands at 104 k-points): 14 s on 16 vCPUs (AMD EPYC).", "r²SCAN single point with density of states (16 atoms, 128 k-points, 1,024-point k-mesh for the density of states): 13 s on 16 vCPUs (AMD EPYC).", "r²SCAN+SOC single point with density of states (16 atoms, 128 k-points, 1,024-point k-mesh for the density of states): 27 s on 16 vCPUs (AMD EPYC).", "Together these used 25 vCPU-minutes."]}}